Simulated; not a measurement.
{"material": "amorphous Zr₅₄Si₄₆ oxynitride with 13% N", "family": "amorphous high-κ oxides", "design": {"base": "Zr", "second": "Si", "second_percent": 46, "third": null, "third_percent": 0, "fourth": null, "fourth_percent": 0, "nitrogen": 13}, "nominal_atomic_percent": {"N": 8.48, "O": 56.77, "Si": 15.98, "Zr": 18.76}, "method": "One cell of this glass, which learned potentials quenched from the melt and DFT then relaxed. One cell's values scatter about the glass's. Springs kept the hot anions from pairing. So fast a quench leaves more disorder than a real glass has, and the composition may really crystallise or unmix. VASP then calculated the cells in r²SCAN+rVV10 at one k-point, without spin. A cell counts as relaxed if no force is over 0.15 eV/Å. A learned potential proposes how the ions follow a strain or a field, and directions in which it slides are pinned. That can leave one cell's modulus a fifth too high. The moduli are Voigt's averages, an upper bound. Neighbours are counted within 1.32 times the cation's usual distance to its three nearest anions, and their means are over the cations. The mean bond length averages each kind of bond's median. The formation energy is from the elements' crystals and molecules, whose runs had their own cutoff and k-meshes, with no correction. The electrons' responses are plain r²SCAN's. The spectrum is of independent electrons on a finer mesh, with the empty bands raised by HSE06's shift. Tauc's line is fitted where α is 30,000 to 200,000 per cm, and no gap is given where it ends well below the cells' lowest transitions. The index is at 633 nm, from ε∞ in a finite field, with that spectrum's dispersion.", "check_against_measurements": {"summary": "Against measurements on dense films and bulk glasses of oxides and oxynitrides, this method's mean error, and its root-mean-square error in a change, were: density 1% low and 5% (45 cases); Young's modulus 18% low and 21% (29 cases); index 1% high and 3% (34 cases); dielectric constant κ 3% low and 37% (76 cases); Tauc gap 13% low and 23% (31 cases, and 1 with no value). Over amorphous materials of all sorts, they were 1% high and 2% for 50 bond lengths, and 1% high and 13% for 53 coordination numbers. No formation energy or thermal conductivity was compared.", "properties": {"density": {"bar": "met", "least_change_taken_as_resolved": "12%"}, "Young's modulus": {"bar": "missed, with an error in a change of 21% (23% among films), against a bar of 11% and 64% for predicting no change", "least_change_taken_as_resolved": "26%"}, "refractive index": {"bar": "missed, with an error in a change of 4.1% among films, against a bar of 3.5% and 19% for predicting no change", "least_change_taken_as_resolved": "7%"}, "dielectric constant κ": {"bar": "missed, with an error in a change of 37% (45% among films), against a bar of 15% and 90% for predicting no change", "least_change_taken_as_resolved": "57%"}, "Tauc gap": {"bar": "missed, with an error in a change of 23%, against a bar of 9% and 39% for predicting no change", "least_change_taken_as_resolved": "26%"}, "mean bond length": {"bar": "missed, with an error in a change of 2.7% among films, against a bar of 2% and 22% for predicting no change", "least_change_taken_as_resolved": "4%"}, "mean coordination number": {"bar": "missed, with an error in a change of 13% (15% among films), against a bar of 10% and 69% for predicting no change", "least_change_taken_as_resolved": "17%"}}}, "known_limit": "In the comparison with measurements, five of nine films with much La or Zr had a calculated κ of 1.6 to 1.8 times the measured one, though two of LaLuO₃ had a third too little. So a rise in κ that comes from adding either may not be real.", "atoms_in_the_cell": {"N": 8, "O": 54, "Si": 15, "Zr": 18}, "density_g_per_cm3": 4.278, "youngs_modulus_gpa": 114.458, "mean_coordination": 5.152, "mean_bond_length_angstrom": 1.956, "formation_energy_ev_per_atom": -3.04, "static_dielectric_constant": 15.018, "refractive_index": 1.998, "tauc_gap_ev": 4.541, "bulk_modulus_gpa": 101.096, "shear_modulus_gpa": 43.643, "electronic_dielectric_constant": 3.864, "hse06_gap_between_levels_at_gamma_ev": 3.797, "failures": [], "structure_from_the_learned_potential": {"cubic_cell_side_angstrom": 10.563, "positions_angstrom": {"N": [[0.339, 3.288, 1.039], [6.853, 6.53, 10.32], [8.286, 2.701, 4.986], [1.424, 9.749, 3.323], [10.052, 4.296, 3.571], [9.535, 6.63, 2.176], [1.537, 0.316, 0.607], [1.572, 0.944, 8.345]], "O": [[10.365, 9.658, 9.102], [5.904, 8.302, 4.44], [6.264, 0.966, 9.377], [5.44, 6.505, 7.999], [1.006, 8.931, 5.928], [9.433, 8.866, 3.847], [0.563, 3.595, 8.807], [5.702, 4.26, 9.057], [1.601, 5.419, 2.743], [1.798, 1.064, 5.759], [5.214, 6.497, 2.084], [8.508, 7.924, 6.196], [4.731, 9.254, 2.291], [0.514, 7.046, 4.282], [6.547, 0.821, 1.744], [9.672, 0.471, 5.735], [6.033, 2.765, 7.082], [10.027, 1.502, 9.745], [3.106, 3.321, 7.714], [7.025, 4.926, 1.797], [10.431, 6.347, 7.126], [8.722, 3.848, 9.987], [4.394, 1.847, 4.811], [6.583, 10.524, 6.301], [7.693, 0.443, 4.038], [9.663, 6.875, 9.975], [4.06, 0.762, 7.691], [4.285, 8.786, 7.365], [3.276, 5.825, 7.125], [8.649, 5.399, 5.42], [8.565, 2.096, 7.786], [2.101, 8.717, 8.473], [3.407, 7.484, 3.66], [10.151, 9.21, 1.364], [4.165, 6.838, 10.504], [3.673, 1.362, 2.014], [7.05, 8.516, 8.493], [10.451, 3.571, 6.281], [6.071, 2.902, 0.575], [7.949, 6.001, 7.877], [5.888, 4.95, 5.499], [3.579, 1.991, 9.978], [3.743, 9.828, 4.86], [3.912, 4.772, 3.489], [1.947, 8.116, 1.193], [5.06, 9.453, 10.187], [6.194, 2.997, 3.287], [7.625, 8.493, 1.896], [10.19, 1.599, 3.346], [1.98, 4.61, 5.335], [2.083, 2.89, 3.219], [3.453, 4.443, 0.895], [8.466, 2.688, 1.872], [1.683, 6.236, 8.945]], "Si": [[9.187, 8.301, 2.258], [10.203, 3.102, 10.055], [6.89, 2.399, 1.926], [4.412, 8.729, 3.842], [9.345, 3.964, 5.102], [0.667, 0.329, 9.727], [9.038, 1.279, 4.474], [2.392, 4.359, 3.848], [8.88, 6.432, 6.622], [6.862, 6.927, 8.664], [0.566, 8.713, 4.387], [3.064, 1.831, 8.414], [0.045, 5.902, 3.222], [9.975, 2.968, 2.443], [1.192, 9.555, 1.634]], "Zr": [[4.909, 4.589, 7.189], [5.732, 9.986, 8.1], [6.262, 1.856, 5.28], [5.411, 4.964, 0.385], [8.598, 5.679, 0.529], [2.429, 2.649, 1.078], [10.398, 1.701, 7.194], [3.496, 7.249, 8.598], [7.542, 9.216, 5.037], [3.086, 6.641, 1.854], [5.853, 5.027, 3.564], [7.09, 2.689, 8.894], [2.724, 0.954, 4.033], [5.895, 8.124, 0.954], [4.961, 0.701, 0.594], [1.469, 4.82, 7.343], [0.271, 7.74, 8.691], [2.56, 9.946, 6.839]]}}, "structure_relaxed_by_dft": {"cubic_cell_side_angstrom": 10.566, "positions_angstrom": {"N": [[0.33, 3.312, 1.041], [6.862, 6.535, 10.317], [8.319, 2.682, 5.01], [1.426, 9.753, 3.332], [10.064, 4.293, 3.574], [9.551, 6.637, 2.179], [1.535, 0.326, 0.611], [1.567, 0.948, 8.346]], "O": [[10.363, 9.666, 9.105], [5.918, 8.297, 4.44], [6.255, 0.971, 9.384], [5.444, 6.511, 7.994], [1.003, 8.935, 5.947], [9.443, 8.867, 3.847], [0.586, 3.598, 8.828], [5.711, 4.26, 9.057], [1.608, 5.434, 2.754], [1.775, 1.071, 5.758], [5.22, 6.5, 2.074], [8.528, 7.936, 6.209], [4.723, 9.245, 2.292], [0.509, 7.046, 4.306], [6.523, 0.826, 1.757], [9.663, 0.419, 5.718], [6.044, 2.772, 7.081], [10.032, 1.507, 9.772], [3.105, 3.318, 7.706], [7.028, 4.916, 1.792], [10.44, 6.347, 7.132], [8.723, 3.853, 9.979], [4.391, 1.851, 4.823], [6.579, 10.529, 6.292], [7.69, 0.44, 4.025], [9.661, 6.872, 9.967], [4.057, 0.762, 7.691], [4.295, 8.793, 7.362], [3.278, 5.833, 7.132], [8.665, 5.403, 5.41], [8.578, 2.063, 7.79], [2.107, 8.735, 8.479], [3.417, 7.467, 3.665], [10.156, 9.226, 1.367], [4.167, 6.846, 10.507], [3.658, 1.37, 2.022], [7.057, 8.521, 8.472], [10.462, 3.58, 6.303], [6.045, 2.902, 0.597], [7.947, 5.993, 7.861], [5.898, 4.962, 5.504], [3.566, 1.999, 9.978], [3.751, 9.829, 4.857], [3.92, 4.758, 3.498], [1.941, 8.127, 1.197], [5.056, 9.454, 10.185], [6.211, 3.007, 3.317], [7.629, 8.486, 1.898], [10.196, 1.596, 3.337], [1.977, 4.622, 5.342], [2.077, 2.903, 3.219], [3.443, 4.456, 0.894], [8.463, 2.676, 1.868], [1.691, 6.252, 8.958]], "Si": [[9.194, 8.308, 2.257], [10.203, 3.107, 10.057], [6.883, 2.407, 1.942], [4.419, 8.72, 3.849], [9.361, 3.959, 5.107], [0.662, 0.333, 9.734], [9.047, 1.261, 4.463], [2.393, 4.37, 3.855], [8.893, 6.434, 6.617], [6.872, 6.928, 8.66], [0.57, 8.715, 4.396], [3.057, 1.833, 8.412], [0.049, 5.905, 3.235], [9.971, 2.972, 2.44], [1.197, 9.57, 1.639]], "Zr": [[4.911, 4.598, 7.186], [5.738, 9.997, 8.102], [6.276, 1.856, 5.284], [5.406, 4.954, 0.375], [8.6, 5.68, 0.542], [2.42, 2.659, 1.077], [10.408, 1.682, 7.158], [3.505, 7.259, 8.6], [7.561, 9.223, 5.043], [3.086, 6.655, 1.845], [5.853, 5.052, 3.567], [7.103, 2.68, 8.888], [2.734, 0.966, 4.039], [5.899, 8.124, 0.948], [4.948, 0.698, 0.596], [1.473, 4.83, 7.359], [0.273, 7.751, 8.697], [2.565, 9.942, 6.842]]}}, "run_times": ["melt and quench on the learned potential PET-MAD-S 1.6 (with VASP's single points, to correct its pressure), 6 runs (95 to 106 atoms): 4,956 to 6,791 s each on 4 vCPUs (AMD EPYC).", "r²SCAN+rVV10 relaxation in VASP, 6 runs (95 to 106 atoms): 185 to 439 s each on 16 vCPUs (AMD EPYC, Intel Xeon).", "r²SCAN response to a field in VASP, 4 runs (95 to 98 atoms): 809 to 1,829 s each on 16 vCPUs (AMD EPYC, Intel Xeon).", "r²SCAN+rVV10 force constants in VASP, 4 runs (95 to 98 atoms): 314 to 504 s each on 16 vCPUs (AMD EPYC, Intel Xeon).", "r²SCAN+rVV10 elastic constants in VASP, 6 runs (95 to 106 atoms): 431 to 699 s each on 16 vCPUs (AMD EPYC, Intel Xeon).", "HSE06 levels in VASP, 4 runs (95 to 98 atoms): 116 to 235 s each on 16 vCPUs (AMD EPYC).", "r²SCAN optical spectrum in VASP, 4 runs (95 to 98 atoms): 285 to 632 s each on 16 vCPUs (AMD EPYC, Intel Xeon)."]}